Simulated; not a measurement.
{"formula": "MnRh5Zn6", "space_group": "Immm", "property": "magnetic ground state among collinear orders", "method": {"name": "r²SCAN", "program": "dft", "known_error": "On metals of V to Ni other than oxides and halides in our tests, it told rightly whether a magnet has a net moment or is an antiferromagnet in 82 of 96, made strong magnets' net moments 14% too large on average, and gave moments to 13 of 22 that have no magnetic order. Its competing phases and elements may have used any of our builds. Put on one zero, their energies agreed within 0.13 meV per atom in nine of ten, but about one magnetic run in fifty ended in another state."}, "notes": ["The moments are spins alone, and a site's is that within a sphere whose radius is about 0.4 of its atom's shortest bond.", "A label such as Rh2 counts that element's sites, in the structure's order.", "Plain r²SCAN's moments in the antiferromagnetic metals that we tested were about right where the measured ones are large, but 1 to 2 μB too high where those are about 2 μB or less. Plain r²SCAN also gives moments, small or large, to many metals that have no magnetic order."], "caution": "Some of these results are doubtful; see the notes after them.", "values": {"magnetic_order": "antiferromagnetic", "kind_of_order_is_decided_in_this_method": true, "net_moment_μB_per_formula_unit": 0.0, "site_moments_μB": {"Mn": [4.02, -4.02], "Rh2": [0.08, -0.08]}, "list_of_orders": [{"order": "the ground state's order (spins opposed in all of the Mn–Mn pairs at 4.22 Å, all at 6.06 Å and half at 7.33 Å)", "energy_meV_per_magnetic_atom": -57}, {"order": "spins opposed in none of the Mn–Mn pairs at 4.22 Å, all at 6.06 Å and half at 7.33 Å", "energy_meV_per_magnetic_atom": -46}, {"order": "spins opposed in none of the Mn–Mn pairs at 4.22 Å, none at 6.06 Å and all at 7.33 Å", "energy_meV_per_magnetic_atom": -15.2}, {"order": "spins opposed in all of the Mn–Mn pairs at 4.22 Å, none at 6.06 Å and half at 7.33 Å", "energy_meV_per_magnetic_atom": -12.5}, {"order": "parallel spins", "energy_meV_per_magnetic_atom": 0}]}, "structure": {"cell": {"a": 4.217, "b": 6.047, "c": 12.669}, "sites": [["Mn", "2a", 0, 0, 0], ["Rh", "2d", 0.5, 0, 0.5], ["Rh", "4i", 0, 0, 0.3323], ["Rh", "4j", 0.5, 0, 0.1542], ["Zn", "4h", 0, 0.2327, 0.5], ["Zn", "8l", 0, 0.2583, 0.1724]], "relaxed_in": "r²SCAN", "starting_structure": "a calculated one from the Alexandria database"}, "ground_state": {"method": "r²SCAN", "program": "dft", "energy_above_hull_meV_per_atom": 0}, "notes_on_the_results": {"notes": ["By their coarse meshes of k-points, the list's energies can be several meV off.", "Spins are opposed in all of the Mn–Mn pairs at 4.22 Å and in all at 6.05 Å. The spins form alternating (110) layers, 3.5 Å apart.", "This is the lowest state found from five collinear starts. The list's distances and energies, per Mn, are from rougher runs with fewer k-points, on the structure relaxed from parallel spins. With the two compared states relaxed and with the full k-points, this state lies 52 meV per Mn below parallel spins."]}}